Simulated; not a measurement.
{"formula": "V3Cr2", "space_group": "I4/mmm", "property": "optical response and colour of a metal", "method": {"name": "r²SCAN", "program": "dft", "known_error": "In our tests on 21 metals, its reflectance near 633 nm missed the measured one by 4 percentage points in the median, but by 19 to 28 in copper, TiN and AuAl₂, and in an earlier test by 38 in VN."}, "notes": ["The spectrum is that of independent particles, without local fields or spin–orbit coupling. The free electrons' damping isn't calculated, but taken as 0.1 eV. The transitions between bands are smeared by 0.1 eV, and their lifetimes, which would smooth peaks and dips, are left out.", "A reflectance is a flat surface's at normal incidence, and the colour is that of its mirror reflection in daylight. They and ε are means over polarisations. The film is free-standing and has that mean ε, and the sunlight is AM1.5G. The sphere is far smaller than the wavelength, and a value for a range is a mean over photon energy.", "These are the figures of the magnetic order that is given, and can change much with that order. The plasma energy and colour can be far off if the moments are false.", "The lowest plasmon is taken as the first energy at which ε₁ rises through zero with an ε₂ under 2, or under 5 if that zero is sharp. The strongest peak of energy loss can lie far higher. Over 8 eV ε₁ often grazes zero, so the plasmon can be many eV wide, and another zero could have counted. Its energy hasn't been tested against measurement.", "The remaining notes are on the crystal's structure and ground state.", "r²SCAN puts the magnetic metals Cr, Fe and Co too low in energy beside many of their compounds, so one that has been made can seem unstable, most of all where that element is among its competing phases.", "r²SCAN can give a metal moments that are too large, or that the real one lacks, and can choose the wrong order."], "structure": {"cell": {"a": 2.929, "c": 14.729}, "sites": [["V", "2a", 0, 0, 0], ["V", "4e", 0, 0, 0.1969], ["Cr", "4e", 0, 0, 0.4]], "relaxed_in": "r²SCAN", "starting_structure": "a calculated one from the Alexandria database"}, "values": {"unscreened_plasma_energy_of_free_electrons_eV": 6.22, "least_unscreened_plasma_energy_over_polarisations_eV": 5.22, "polarisation_of_plasmon_and_onset": "across c", "lowest_plasmon_eV": 10.61, "interband_onset_eV": null, "reflectance_percent": {"450 nm": 56, "550 nm": 57, "633 nm": 57, "650 nm": 57}, "permittivity_at_633_nm": {"ε1": 7.3, "ε2": 30}, "interband_ε2": {"0.5 eV": 33, "0.75 eV": 15, "1 eV": 15, "1.25 eV": 19, "1.5 eV": 27, "2 eV": 29, "3 eV": 28, "5 eV": 8.9}, "colour_CIELAB": {"L*": 80, "a*": 0, "b*": 1, "C*": 1}, "sunlight_absorbed_by_an_opaque_piece_percent": 39, "daylight_through_a_10_nm_film_percent": 14, "width_of_hyperbolic_range_eV": 0.0, "absorption_of_a_small_sphere_in_water_um2_per_um3": {"400 to 700 nm": 8.4, "700 to 1350 nm": 4.9}, "mean_interband_ε2_from_800_to_2500_nm": 19}, "ground_state": {"method": "r²SCAN", "program": "dft", "energy_above_hull_meV_per_atom": 19, "magnetic_order": "ferrimagnetic"}, "notes_on_the_results": {"notes": ["The free electrons' plasma energy is 6.22 eV (6.7 across c and 5.2 along c). The plasmon is given for light polarised across c, where the crystal conducts best. That polarisation's ε₁ first rises through zero at 1.16 eV, but with an ε₂ of 17 that is too damped to count as a plasmon. The lowest zero that is sharp, or has little loss, is the plasmon at 10.61 eV.", "Up to 8 eV, the mean ε₂ of the transitions between bands has local peaks of 31 at 3.4 eV and 5.8 at 7.3 eV. For light polarised across c, the ε₂ of the transitions between bands is already over 1 at 0.3 eV, the lowest energy that is looked at, so no onset is given. A clear window, in which it stays under 1 just above the plasmon, is looked for only where the plasmon lies under 5 eV.", "At 633 nm, depending on the polarisation, it reflects 58% across c and 55% along c, a contrast of 3 points.", "Between 0.5 and 5 eV, a small sphere of it in water absorbs with its most prominent peak at 1.14 eV, where its cross-section for each volume is 6.1 μm² per μm³ and ε is −1.6 + 17i for the polarisation that absorbs most. By 5 eV that cross-section has risen further, to 29. The sphere's plasmon needs ε₁ near −3.5 and a small ε₂.", "From 1.17 eV to 1.24 eV, ε₁ is negative for one polarisation and positive for another. But to count as hyperbolic it has to be larger in size than ε₂ in both, and no such range is 0.05 eV wide. Within that stretch it comes nearest at 1.19 eV, where ε is 1.6 + 18i across c and −1.7 + 28i along c."]}, "run_times": {"this_property": ["r²SCAN single point with independent-particle optics (5 atoms, 1,600 k-points, 81 bands, k·p interpolation between the k-points, spin-polarised): 2.4 min on 4 vCPUs (AMD EPYC)."]}}